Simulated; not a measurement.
{"formula": "ZnSnBr4", "space_group": "C2/c", "property": "electric field gradients and quadrupole couplings", "method": {"name": "r²SCAN+rVV10", "program": "dft", "known_error": "In our tests on 74 crystals, 83 quadrupole couplings of various elements lay typically 10% from the measured ones, and within 25% four times in five, though small ones can be far off."}, "notes": ["The gradients are for atoms at rest. Vzz is the tensor's principal value of largest size. A coupling is the size of eQVzz/h, for the isotope's tabulated quadrupole moment Q (Stone, IAEA, INDC(NDS)-0833, 2021). A site's number counts its element's sites in the structure's order.", "Spin–orbit coupling is left out, which can move the gradients at and beside Sn. In our tests it moved some heavy elements' by next to nothing, and Bi's in Bi₂Se₃ by over half.", "The remaining notes are on the crystal's structure and ground state.", "The gap of a halide in r²SCAN+rVV10 is typically 25 to 35% too narrow, by our tests."], "values": {"sites": {"Zn": {"Vzz_1e21_V_per_m2": 1.72, "asymmetry": 0.51, "isotope": "67Zn", "quadrupole_coupling_size_MHz": 5.08, "highest_NQR_line_MHz": 1.46}, "Sn": {"Vzz_1e21_V_per_m2": -6.52, "asymmetry": 0.14}, "Br1": {"Vzz_1e21_V_per_m2": 27.2, "asymmetry": 0.56, "Vzz_axis": "at 13° to its shortest bond (to Zn)", "isotope": "79Br", "quadrupole_coupling_size_MHz": 203, "highest_NQR_line_MHz": 107}, "Br2": {"Vzz_1e21_V_per_m2": -25.6, "asymmetry": 0.49, "Vzz_axis": "at 88° to its shortest bond (to Zn)", "isotope": "79Br", "quadrupole_coupling_size_MHz": 191, "highest_NQR_line_MHz": 99.5}}}, "structure": {"cell": {"a": 7.78, "b": 19.958, "c": 6.215, "beta": 128}, "sites": [["Zn", "4e", 0, 0.1288, 0.25], ["Sn", "4e", 0, 0.5906, 0.25], ["Br", "8f", 0.214, 0.0624, 0.6584], ["Br", "8f", 0.2399, 0.3062, 0.7548]], "relaxed_in": "r²SCAN+rVV10", "starting_structure": "a calculated one from the Alexandria database"}, "ground_state": {"method": "r²SCAN+rVV10", "program": "dft", "energy_above_hull_meV_per_atom": 63, "magnetic_order": "none"}, "notes_on_the_results": {"notes": ["By Löwdin's projections, Br1's p orbital along the axis of Vzz holds 1.71 electrons, and the two across it 1.91 each on average; Br2's p orbital along the axis of Vzz holds 1.95 electrons, and the two across it 1.74 each on average. These counts move charge from anions to cations, so they compare only between sites with like neighbours, and to about 0.03 electron. In our tests such counts followed large changes of a gradient, but not always those of about 10%."]}, "run_times": {"this_property": ["r²SCAN+rVV10 single point with electric field gradients (12 atoms, 96 k-points): 12 s on 16 vCPUs (Intel Xeon).", "r²SCAN+rVV10 single point (12 atoms, 96 k-points): 7 s on 16 vCPUs (AMD EPYC).", "Together these used 5.1 vCPU-minutes."]}}